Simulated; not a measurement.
{"series": "Re on Ga's site in different crystals", "what_changes": "the host, in order of its band gap", "about": "These values are gathered from the members' own records, and the series may have further members that aren't given here. A pair of members is compared in the methods that have both. The methods disagree on it if two put it in opposite orders, each by more than any stated margin, and it's otherwise too close to tell if one is within that margin. Signs are counted likewise. A percentage is null where the mean size is within the margin. Agreement between methods doesn't show that they're right.", "quantities": [{"quantity": "the donor level, at which it stops being positive, in eV below the conduction-band bottom", "methods_and_checks": ["Each member is one guest atom in a supercell at one k-point, corrected for the cell's size, and usually by a larger cell in r²SCAN, which in narrow gaps has four. With VASP its structures were searched for in PBEsol and relaxed in r²SCAN, with rVV10 where that is named. The hybrids HSE06 and DD-RSH-CAM, in our DFT code, start mainly from those and from each other's, and r²SCAN's levels are set against HSE06's band edges, so the three aren't independent. Spin–orbit coupling is left out. Where an element has several sites, members may be on different ones. A value that isn't settled is left out, and the members' own records have further doubts. On 104 measured levels r²SCAN was 14% of the gap off on average, which passed our mark. It missed on 3d metals on a site and in Ge. On 105 measured levels HSE06 was 13% of the gap off on average, which passed our mark. It missed on 3d metals on a site, on interstitials and in Ge. On 98 measured levels DD-RSH-CAM was 16% of the gap off on average, which passed our mark. It missed on 3d metals on a site, on interstitials, in Ge, on single acceptors, on interstitial hydrogen and on 3d metals. The tests of the method as it's run here weren't blind: the calculation, and our rules for which values count, were refined after results on those cases had been seen, though nothing was fitted to them. In earlier blind tests against measurement, all three passed our mark on hydrogen and missed it on single donors, and r²SCAN passed it on 3d metals and missed it on single acceptors. A level in the gap is never negative, so the tally of signs says nothing here."], "members": [{"member": "GaSb (F-43m)", "note": "None was found in each method."}, {"member": "GaAlSb2 (P-4m2)", "r²SCAN+rVV10": 0.86, "HSE06": 0.97, "DD-RSH-CAM": 1.03}, {"member": "GaAs (F-43m)", "r²SCAN": 1.09, "HSE06": 1.11, "DD-RSH-CAM": 1.29}, {"member": "Ga7AlAs8 (F-43m)", "r²SCAN": 1.16, "HSE06": 1.17, "DD-RSH-CAM": 1.36}, {"member": "Ga3AlAs4 (P-43m)", "r²SCAN": 1.2, "HSE06": 1.24, "DD-RSH-CAM": 1.44}, {"member": "GaAlAs2 (P-4m2)", "r²SCAN": 1.23, "HSE06": 1.29, "DD-RSH-CAM": 1.43}, {"member": "ZnInGaO4 (R3m)", "r²SCAN": 0.24, "HSE06": 0.23, "DD-RSH-CAM": 0.73}, {"member": "GaP (F-43m)", "r²SCAN": 1.87, "HSE06": 1.9, "DD-RSH-CAM": 1.88}, {"member": "Ga3AlP4 (P-43m)", "r²SCAN": 1.65, "HSE06": 1.7, "DD-RSH-CAM": 1.72}, {"member": "GaAl3P4 (P-43m)", "r²SCAN": 1.37, "HSE06": 1.44, "DD-RSH-CAM": 1.52}, {"member": "GaN (P6_3mc)", "r²SCAN": 0.33, "HSE06": 0.35, "DD-RSH-CAM": 0.4}, {"member": "Ga2O3 (C2/m)", "note": "It isn't settled in r²SCAN and HSE06.", "DD-RSH-CAM": 0.33}, {"member": "Ga2O3 (R-3c)", "note": "It isn't settled in r²SCAN and HSE06.", "DD-RSH-CAM": 0.33}, {"member": "GaAl7N8 (Cm)", "r²SCAN": 1.99, "HSE06": 2.08, "DD-RSH-CAM": 2.26}], "agreement": {"margin": 0.05, "all methods": {"on_each_member's_sign": {"agree": 11, "disagree": 0}, "on_each_pair's_order": {"agree": 52, "disagree": 1, "too_close_to_tell": 2}}, "HSE06 against DD-RSH-CAM": {"on_each_member's_sign": {"agree": 11, "disagree": 0}, "on_each_pair's_order": {"agree": 53, "disagree": 1, "too_close_to_tell": 1}, "mean_difference": -0.144, "mean_absolute_difference_as_percent_of_the_mean_size": 10.8, "mean_absolute_difference_in_changes_between_members_as_percent_of_their_mean_size": 24.7}, "r²SCAN against DD-RSH-CAM": {"on_each_member's_sign": {"agree": 10, "disagree": 0}, "on_each_pair's_order": {"agree": 42, "disagree": 1, "too_close_to_tell": 2}, "mean_difference": -0.19, "mean_absolute_difference_as_percent_of_the_mean_size": 13.5, "mean_absolute_difference_in_changes_between_members_as_percent_of_their_mean_size": 24.5}}}, {"quantity": "the acceptor level, at which it turns negative, in eV above the valence-band top", "methods_and_checks": ["Each member is one guest atom in a supercell at one k-point, corrected for the cell's size, and usually by a larger cell in r²SCAN, which in narrow gaps has four. With VASP its structures were searched for in PBEsol and relaxed in r²SCAN, with rVV10 where that is named. The hybrids HSE06 and DD-RSH-CAM, in our DFT code, start mainly from those and from each other's, and r²SCAN's levels are set against HSE06's band edges, so the three aren't independent. Spin–orbit coupling is left out. Where an element has several sites, members may be on different ones. A value that isn't settled is left out, and the members' own records have further doubts. On 104 measured levels r²SCAN was 14% of the gap off on average, which passed our mark. It missed on 3d metals on a site and in Ge. On 105 measured levels HSE06 was 13% of the gap off on average, which passed our mark. It missed on 3d metals on a site, on interstitials and in Ge. On 98 measured levels DD-RSH-CAM was 16% of the gap off on average, which passed our mark. It missed on 3d metals on a site, on interstitials, in Ge, on single acceptors, on interstitial hydrogen and on 3d metals. The tests of the method as it's run here weren't blind: the calculation, and our rules for which values count, were refined after results on those cases had been seen, though nothing was fitted to them. In earlier blind tests against measurement, all three passed our mark on hydrogen and missed it on single donors, and r²SCAN passed it on 3d metals and missed it on single acceptors. A level in the gap is never negative, so the tally of signs says nothing here."], "members": [{"member": "GaSb (F-43m)", "r²SCAN+rVV10": 0.84, "HSE06": 0.83, "DD-RSH-CAM": 0.83}, {"member": "GaAlSb2 (P-4m2)", "note": "None was found in r²SCAN+rVV10 and HSE06.", "DD-RSH-CAM": 1.13}, {"member": "GaAs (F-43m)", "note": "None was found in r²SCAN and HSE06.", "DD-RSH-CAM": 1.51}, {"member": "Ga7AlAs8 (F-43m)", "note": "None was found in r²SCAN and HSE06.", "DD-RSH-CAM": 1.62}, {"member": "Ga3AlAs4 (P-43m)", "r²SCAN": 1.63, "HSE06": 1.65, "DD-RSH-CAM": 1.7}, {"member": "GaAlAs2 (P-4m2)", "r²SCAN": 1.76, "HSE06": 1.76, "DD-RSH-CAM": 1.8}, {"member": "ZnInGaO4 (R3m)", "note": "None is counted, though there may be one, in each method."}, {"member": "GaP (F-43m)", "r²SCAN": 1.73, "HSE06": 1.74, "DD-RSH-CAM": 1.81}, {"member": "Ga3AlP4 (P-43m)", "r²SCAN": 1.88, "HSE06": 1.88, "DD-RSH-CAM": 1.96}, {"member": "GaAl3P4 (P-43m)", "r²SCAN": 2.16, "HSE06": 2.13, "DD-RSH-CAM": 2.23}, {"member": "GaN (P6_3mc)", "note": "None is counted, though there may be one, in each method."}, {"member": "Ga2O3 (C2/m)", "note": "None is counted, though there may be one, in each method."}, {"member": "Ga2O3 (R-3c)", "note": "None is counted, though there may be one, in each method."}, {"member": "GaAl7N8 (Cm)", "r²SCAN": 4.31, "HSE06": 4.23, "DD-RSH-CAM": 4.52}], "agreement": {"margin": 0.05, "all methods": {"on_each_member's_sign": {"agree": 7, "disagree": 0}, "on_each_pair's_order": {"agree": 20, "disagree": 0, "too_close_to_tell": 1}}, "HSE06 against DD-RSH-CAM": {"on_each_member's_sign": {"agree": 7, "disagree": 0}, "on_each_pair's_order": {"agree": 20, "disagree": 0, "too_close_to_tell": 1}, "mean_difference": -0.09, "mean_absolute_difference_as_percent_of_the_mean_size": 4.2, "mean_absolute_difference_in_changes_between_members_as_percent_of_their_mean_size": 8.3}, "r²SCAN against DD-RSH-CAM": {"on_each_member's_sign": {"agree": 6, "disagree": 0}, "on_each_pair's_order": {"agree": 14, "disagree": 0, "too_close_to_tell": 1}, "mean_difference": -0.0917, "mean_absolute_difference_as_percent_of_the_mean_size": 3.9, "mean_absolute_difference_in_changes_between_members_as_percent_of_their_mean_size": 5.7}}}, {"quantity": "formation energy from the elements at 0 K, with the Fermi level in mid-gap, in eV", "methods_and_checks": ["The guest comes from its element at 0 K, and any atom that it replaces returns to its own, so no compound limits their chemical potentials. The Fermi level is in the middle of HSE06's gap, and each method has its own lowest charge there. The elements have r²SCAN's structures and magnetic orders in each method, but for weak moments and moves worth under 0.05 eV, and any change that r²SCAN found in a larger supercell is added in each. Unless it's noted otherwise, the r²SCAN and rev-vdW-DF2 values are VASP's, shifted by our DFT code's difference from it on single points in r²SCAN. The HSE06 value comes from the same code and supercells as its levels, with no dispersion forces. The rev-vdW-DF2 value comes from single points in VASP on r²SCAN's structures and spins, at each charge within 0.5 eV of the lowest in r²SCAN. HSE06's and rev-vdW-DF2's formation energies haven't been checked against measurements."], "members": [{"member": "GaSb (F-43m)", "note": "HSE06's value rests on elemental Re, and a hybrid is poorly suited to a metal with partly filled d bands.", "r²SCAN+rVV10": 3.44, "HSE06": 3.46, "rev-vdW-DF2": 3.38}, {"member": "GaAlSb2 (P-4m2)", "note": "HSE06's value rests on elemental Re, and a hybrid is poorly suited to a metal with partly filled d bands.", "r²SCAN+rVV10": 3.71, "HSE06": 3.69, "rev-vdW-DF2": 3.65}, {"member": "GaAs (F-43m)", "note": "HSE06's value rests on elemental Re, and a hybrid is poorly suited to a metal with partly filled d bands.", "r²SCAN": 3.12, "HSE06": 3.19, "rev-vdW-DF2": 3.15}, {"member": "Ga7AlAs8 (F-43m)", "note": "HSE06's value rests on elemental Re, and a hybrid is poorly suited to a metal with partly filled d bands.", "r²SCAN": 3.1, "HSE06": 3.18, "rev-vdW-DF2": 3.13}, {"member": "Ga3AlAs4 (P-43m)", "note": "HSE06's value rests on elemental Re, and a hybrid is poorly suited to a metal with partly filled d bands.", "r²SCAN": 3.28, "HSE06": 3.29, "rev-vdW-DF2": 3.35}, {"member": "GaAlAs2 (P-4m2)", "note": "HSE06's value rests on elemental Re, and a hybrid is poorly suited to a metal with partly filled d bands.", "r²SCAN": 3.45, "HSE06": 3.47, "rev-vdW-DF2": 3.48}, {"member": "ZnInGaO4 (R3m)", "note": "HSE06's value rests on elemental Re, and a hybrid is poorly suited to a metal with partly filled d bands. The shift of VASP's values is 0.47 eV downwards.", "r²SCAN": 2.11, "HSE06": 2.05, "rev-vdW-DF2": 2.25}, {"member": "GaP (F-43m)", "note": "HSE06's value rests on elemental Re, and a hybrid is poorly suited to a metal with partly filled d bands.", "r²SCAN": 2.37, "HSE06": 2.48, "rev-vdW-DF2": 2.41}, {"member": "Ga3AlP4 (P-43m)", "note": "HSE06's value rests on elemental Re, and a hybrid is poorly suited to a metal with partly filled d bands.", "r²SCAN": 2.69, "HSE06": 2.76, "rev-vdW-DF2": 2.76}, {"member": "GaAl3P4 (P-43m)", "note": "HSE06's value rests on elemental Re, and a hybrid is poorly suited to a metal with partly filled d bands.", "r²SCAN": 3.09, "HSE06": 3.1, "rev-vdW-DF2": 3.17}, {"member": "GaN (P6_3mc)", "note": "HSE06's value rests on elemental Re, and a hybrid is poorly suited to a metal with partly filled d bands. The shift of VASP's values is 0.23 eV downwards.", "r²SCAN": 3.36, "HSE06": 3.44, "rev-vdW-DF2": 3.61}, {"member": "Ga2O3 (C2/m)", "note": "The charge in mid-gap is +1 in r²SCAN, +2 in rev-vdW-DF2. The shift of VASP's values is 0.26 eV downwards.", "r²SCAN": 1.59, "rev-vdW-DF2": 1.93}, {"member": "Ga2O3 (R-3c)", "note": "The charge in mid-gap is +1 in r²SCAN, +2 in rev-vdW-DF2. The shift of VASP's values is 0.27 eV downwards.", "r²SCAN": 1.89, "rev-vdW-DF2": 1.99}, {"member": "GaAl7N8 (Cm)", "note": "HSE06's value rests on elemental Re, and a hybrid is poorly suited to a metal with partly filled d bands.", "r²SCAN": 4.67, "HSE06": 4.58, "rev-vdW-DF2": 4.72}], "agreement": {"margin": 0.1, "all methods": {"on_each_member's_sign": {"agree": 14, "disagree": 0}, "on_each_pair's_order": {"agree": 76, "disagree": 0, "too_close_to_tell": 11}}, "HSE06 against rev-vdW-DF2": {"on_each_member's_sign": {"agree": 12, "disagree": 0}, "on_each_pair's_order": {"agree": 57, "disagree": 0, "too_close_to_tell": 9}, "mean_difference": -0.0308, "mean_absolute_difference_as_percent_of_the_mean_size": 2.4, "mean_absolute_difference_in_changes_between_members_as_percent_of_their_mean_size": 15.8}, "r²SCAN against rev-vdW-DF2": {"on_each_member's_sign": {"agree": 12, "disagree": 0}, "on_each_pair's_order": {"agree": 60, "disagree": 0, "too_close_to_tell": 6}, "mean_difference": -0.102, "mean_absolute_difference_as_percent_of_the_mean_size": 3.4, "mean_absolute_difference_in_changes_between_members_as_percent_of_their_mean_size": 10.9}, "r²SCAN+rVV10 against rev-vdW-DF2": {"on_each_member's_sign": {"agree": 2, "disagree": 0}, "on_each_pair's_order": {"agree": 1, "disagree": 0}, "mean_difference": 0.06, "mean_absolute_difference_as_percent_of_the_mean_size": 1.7, "mean_absolute_difference_in_changes_between_members_as_percent_of_their_mean_size": 0.0}}}]}